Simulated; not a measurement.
{"formula": "Ba3As2O6", "space_group": "P-1", "property": "electric field gradients and quadrupole couplings", "method": {"name": "r²SCAN", "program": "dft", "known_error": "In our tests on 74 crystals, 83 quadrupole couplings of various elements lay typically 10% from the measured ones, and within 25% four times in five, though small ones can be far off."}, "notes": ["The gradients are for atoms at rest. Vzz is the tensor's principal value of largest size. A coupling is the size of eQVzz/h, for the isotope's tabulated quadrupole moment Q (Stone, IAEA, INDC(NDS)-0833, 2021). A site's number counts its element's sites in the structure's order.", "The remaining notes are on the crystal's structure and ground state.", "The gap in r²SCAN is typically 20 to 30% too narrow, by our tests."], "caution": "Some of these results are doubtful; see the notes after them.", "structure": {"cell": {"a": 5.894, "b": 9.458, "c": 12.13, "alpha": 104.24, "beta": 90.29, "gamma": 107.35}, "sites": [["Ba", "1a", 0, 0, 0], ["Ba", "2i", 0.1362, 0.2803, 0.7954], ["Ba", "2i", 0.2296, 0.3894, 0.2065], ["Ba", "2i", 0.3932, 0.7867, 0.4595], ["Ba", "2i", 0.4888, 0.9705, 0.8018], ["As", "2i", 0.0387, 0.0838, 0.3677], ["As", "2i", 0.2394, 0.5003, 0.5978], ["As", "2i", 0.3231, 0.6663, 0.9966], ["O", "2i", 0.0148, 0.5651, 0.3288], ["O", "2i", 0.0338, 0.0842, 0.2195], ["O", "2i", 0.0851, 0.7451, 1.0012], ["O", "2i", 0.2111, 0.9576, 0.3575], ["O", "2i", 0.2559, 0.0374, 0.6384], ["O", "2i", 0.373, 0.6777, 0.1415], ["O", "2i", 0.3673, 0.6942, 0.6757], ["O", "2i", 0.4212, 0.414, 0.6571], ["O", "2i", 0.4363, 0.1752, 0.0189]], "relaxed_in": "r²SCAN", "starting_structure": "a guess, made by putting other elements into another crystal's structure, and relaxing or resizing it with learned potentials"}, "values": {"sites": {"Ba1": {"Vzz_1e21_V_per_m2": -9.19, "asymmetry": 0.76, "isotope": "137Ba", "quadrupole_coupling_size_MHz": 52.5, "highest_NQR_line_MHz": 28.6}, "Ba2": {"Vzz_1e21_V_per_m2": -8.8, "asymmetry": 0.82, "isotope": "137Ba", "quadrupole_coupling_size_MHz": 50.2, "highest_NQR_line_MHz": 27.8}, "Ba3": {"Vzz_1e21_V_per_m2": -13.3, "asymmetry": 0.77, "isotope": "137Ba", "quadrupole_coupling_size_MHz": 75.7, "highest_NQR_line_MHz": 41.4}, "Ba4": {"Vzz_1e21_V_per_m2": -5.1, "asymmetry": 0.28, "isotope": "137Ba", "quadrupole_coupling_size_MHz": 29.1, "highest_NQR_line_MHz": 14.7}, "Ba5": {"Vzz_1e21_V_per_m2": 9.1, "asymmetry": 0.26, "isotope": "137Ba", "quadrupole_coupling_size_MHz": 51.9, "highest_NQR_line_MHz": 26.2}, "As1": {"Vzz_1e21_V_per_m2": -25.7, "asymmetry": 0.23, "Vzz_axis": "at 60° to its shortest bond (to O)", "isotope": "75As", "quadrupole_coupling_size_MHz": 193, "highest_NQR_line_MHz": 97.4}, "As2": {"Vzz_1e21_V_per_m2": -25.4, "asymmetry": 0.14, "Vzz_axis": "at 60° to its shortest bond (to O)", "isotope": "75As", "quadrupole_coupling_size_MHz": 191, "highest_NQR_line_MHz": 95.8}, "As3": {"Vzz_1e21_V_per_m2": -24.2, "asymmetry": 0.13, "Vzz_axis": "at 58° to its shortest bond (to O)", "isotope": "75As", "quadrupole_coupling_size_MHz": 182, "highest_NQR_line_MHz": 91.1}, "O1": {"Vzz_1e21_V_per_m2": 8.8, "asymmetry": 0.14, "isotope": "17O", "quadrupole_coupling_size_MHz": 5.45, "highest_NQR_line_MHz": 1.63}, "O2": {"Vzz_1e21_V_per_m2": 7.98, "asymmetry": 0.09, "isotope": "17O", "quadrupole_coupling_size_MHz": 4.94, "highest_NQR_line_MHz": 1.48}, "O3": {"Vzz_1e21_V_per_m2": 8.56, "asymmetry": 0.04, "isotope": "17O", "quadrupole_coupling_size_MHz": 5.3, "highest_NQR_line_MHz": 1.59}, "O4": {"Vzz_1e21_V_per_m2": 9.07, "asymmetry": 0.14, "isotope": "17O", "quadrupole_coupling_size_MHz": 5.61, "highest_NQR_line_MHz": 1.68}, "O5": {"Vzz_1e21_V_per_m2": 9.05, "asymmetry": 0.15, "isotope": "17O", "quadrupole_coupling_size_MHz": 5.6, "highest_NQR_line_MHz": 1.67}, "O6": {"Vzz_1e21_V_per_m2": 9.1, "asymmetry": 0.07, "isotope": "17O", "quadrupole_coupling_size_MHz": 5.63, "highest_NQR_line_MHz": 1.69}, "O7": {"Vzz_1e21_V_per_m2": 7.98, "asymmetry": 0.18, "isotope": "17O", "quadrupole_coupling_size_MHz": 4.94, "highest_NQR_line_MHz": 1.47}, "O8": {"Vzz_1e21_V_per_m2": 8.85, "asymmetry": 0.03, "isotope": "17O", "quadrupole_coupling_size_MHz": 5.48, "highest_NQR_line_MHz": 1.64}, "O9": {"Vzz_1e21_V_per_m2": 8.32, "asymmetry": 0.02, "isotope": "17O", "quadrupole_coupling_size_MHz": 5.15, "highest_NQR_line_MHz": 1.54}}}, "ground_state": {"method": "r²SCAN", "program": "dft", "energy_above_hull_meV_per_atom": 0, "magnetic_order": "none"}, "notes_on_the_results": {"notes": ["By Löwdin's projections, As1's p orbital along the axis of Vzz holds 1.06 electrons, and the two across it 0.62 each on average; As2's p orbital along the axis of Vzz holds 1.06 electrons, and the two across it 0.62 each on average; As3's p orbital along the axis of Vzz holds 1.06 electrons, and the two across it 0.63 each on average. These counts move charge from anions to cations, so they compare only between sites with like neighbours, and to about 0.03 electron. In our tests such counts followed large changes of a gradient, but not always those of about 10%.", "Where the asymmetry is near 1, Vzz's sign and axis say little."]}, "run_times": {"this_property": ["r²SCAN single point with electric field gradients (33 atoms, 80 k-points): 34 s on 16 vCPUs (AMD EPYC).", "r²SCAN single point (33 atoms, 80 k-points): 51 s on 16 vCPUs (AMD EPYC).", "Together these used 23 vCPU-minutes."]}}